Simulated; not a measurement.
{"formula": "Li2FeCl4", "space_group": "Cmmm", "property": "effective masses", "method": {"name": "r²SCAN+U without spin–orbit coupling or phonons, as the bare bands' conductivity masses, averaged over each edge's carriers at 300 K", "program": "The DFT code and BoltzTraP2 26.3.1"}, "notes": ["A carrier's mass is the harmonic mean over directions.", "The distance to the next band is the least at one k-point, among the states within 0.1 eV of the edge.", "The moments are held in their order, which a real crystal may have lost at 300 K. Another order, even of nearly the same energy, can halve or double a heavy mass.", "Values are capped at 50 mₑ. A heavier mass is only rough, and the interpolation's noise can make it far too light.", "These masses can depend strongly on the U, and with the same U two codes differed by a quarter in one of our tests. Real carriers in such a crystal may hop as small polarons, which are left out.", "The remaining notes are on the crystal's structure and ground state.", "In our tests on five chlorides and bromides, the gap in r²SCAN with a U was up to 1.5 eV too narrow.", "r²SCAN+U can choose the wrong magnetic order, or give one to a crystal that really has none."], "caution": "Some of these results are doubtful; see the notes after them.", "structure": {"cell": {"a": 7.334, "b": 10.155, "c": 3.66}, "sites": [["Li", "4e", 0.25, 0.25, 0], ["Fe", "2c", 0.5, 0, 0.5], ["Cl", "4g", 0.2654, 0, 0], ["Cl", "4j", 0, 0.2585, 0.5]], "relaxed_in": "r²SCAN+U (U = 2.5 eV on Fe)", "starting_structure": "a guess, made by putting other elements into a structure that a learned potential had relaxed, and scaling its cell"}, "values": {"electron_mass_mₑ": 20, "electron_masses_by_direction_mₑ": {"along c": 6.9, "along a": "over 50", "along b": "over 50"}, "electron_density_of_states_mass_mₑ": 16, "effective_density_of_conduction_states_at_300_K_per_cm3": 1.6e+21, "distance_to_the_next_conduction_band_of_its_spin_eV": 0.0, "hole_mass_mₑ": 19, "hole_masses_by_direction_mₑ": {"along c": 7.4, "along a": 44, "along b": "over 50"}, "hole_density_of_states_mass_mₑ": 18, "effective_density_of_valence_states_at_300_K_per_cm3": 1.9e+21, "distance_to_the_next_valence_band_of_its_spin_eV": 0.57}, "ground_state": {"method": "r²SCAN+U", "program": "dft", "energy_above_hull_meV_per_atom": 5, "magnetic_order": "antiferromagnetic"}, "notes_on_the_results": {"notes": ["Electrons: 6.89 mₑ along c, 390 along a and 560 along b, with a harmonic mean of 20.1. Their density-of-states mass, with all bands and valleys, is 16.1 mₑ. At the edge's own wavevector, the next band of its spin lies 0.03 eV higher. Among the states within 0.1 eV of the edge, that vertical distance falls to zero.", "Holes: 7.41 mₑ along c, 44.4 along a and 6400 along b, with a harmonic mean of 19.0. Their density-of-states mass, with all bands and valleys, is 17.8 mₑ. At the edge's own wavevector, the next band of its spin lies 0.88 eV lower. Among the states within 0.1 eV of the edge, that vertical distance falls to about 0.57 eV.", "HSE06 puts a band edge in another valley, so the masses may differ from these.", "The magnetic cell is twice as large as the crystal's primitive cell. That folds the bands, so the next band can be the same one, brought from another wavevector.", "The remaining notes are on the crystal's structure and ground state.", "The crystal lies 5 meV per atom above another structure of this formula, one from the Materials Project in space group Imma."], "on_the_method": {"known_error": "We have no test on magnets or on bands as narrow as its electrons' and holes', whose masses depend strongly on the functional and the U, and whose real carriers often hop as small polarons."}}, "run_times": {"this_property": ["r²SCAN+U single point with band energies, 5 runs (14 atoms, 144 k-points, spin-polarised): from 15 s (bands at 1 k-point) to 45 s (bands at 320 k-points) on 16 vCPUs, summing to 2.1 min.", "BoltzTraP2, band interpolation and Boltzmann transport (14 atoms, 8 bands, 263 irreducible k-points): 4 s on 4 vCPUs (Intel Xeon).", "Together these used 33 vCPU-minutes."]}}